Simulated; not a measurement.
{"formula": "K2LiAsBr6", "space_group": "R-3", "property": "electric field gradients and quadrupole couplings", "method": {"name": "r²SCAN+rVV10", "program": "dft", "known_error": "In our tests on 74 crystals, 83 quadrupole couplings of various elements lay typically 10% from the measured ones, and within 25% four times in five, though small ones can be far off."}, "notes": ["The gradients are for atoms at rest. Vzz is the tensor's principal value of largest size. A coupling is the size of eQVzz/h, for the isotope's tabulated quadrupole moment Q (Stone, IAEA, INDC(NDS)-0833, 2021).", "The remaining notes are on the crystal's structure and ground state.", "The gap of a halide in r²SCAN+rVV10 is typically 25 to 35% too narrow, by our tests."], "structure": {"cell": {"a": 7.52, "c": 17.76}, "sites": [["K", "6c", 0, 0, 0.2483], ["Li", "3a", 0, 0, 0], ["As", "3b", 0, 0, 0.5], ["Br", "18f", 0.0074, 0.4365, 0.2508]], "relaxed_in": "r²SCAN+rVV10", "starting_structure": "a calculated one from the Alexandria database"}, "values": {"sites": {"K": {"Vzz_1e21_V_per_m2": 0.91, "asymmetry": 0.0, "isotope": "39K", "quadrupole_coupling_size_MHz": 1.33, "highest_NQR_line_MHz": 0.664}, "Li": {"Vzz_1e21_V_per_m2": 0.009, "asymmetry": 0.0, "isotope": "7Li", "quadrupole_coupling_size_MHz": 0.0089, "highest_NQR_line_MHz": 0.0045}, "As": {"Vzz_1e21_V_per_m2": -0.059, "asymmetry": 0.0, "isotope": "75As", "quadrupole_coupling_size_MHz": 0.445, "highest_NQR_line_MHz": 0.222}, "Br": {"Vzz_1e21_V_per_m2": 30.9, "asymmetry": 0.01, "Vzz_axis": "towards a neighbouring As", "isotope": "79Br", "quadrupole_coupling_size_MHz": 230, "highest_NQR_line_MHz": 115}}}, "ground_state": {"method": "r²SCAN+rVV10", "program": "dft", "energy_above_hull_meV_per_atom": 30, "magnetic_order": "none"}, "notes_on_the_results": {"notes": ["Among the atoms of Br, Vzz lies along 3 different directions.", "By Löwdin's projections, Br's p orbital along the axis of Vzz holds 1.63 electrons, and the two across it 1.94 each on average. These counts move charge from anions to cations, so they compare only between sites with like neighbours, and to about 0.03 electron. In our tests such counts followed large changes of a gradient, but not always those of about 10%.", "The remaining notes are on the crystal's structure and ground state.", "The crystal's relaxation began in space group R3 with 10 atoms in the primitive cell, and ended within 0.03 Å of the higher symmetry of space group R-3."]}, "run_times": {"this_property": ["r²SCAN+rVV10 single point with electric field gradients (10 atoms, 5×5×5 k-mesh): 27 s on 4 vCPUs (Intel Xeon).", "r²SCAN+rVV10 single point (10 atoms, 5×5×5 k-mesh): 33 s on 4 vCPUs (Intel Xeon).", "Together these used 4.0 vCPU-minutes."]}}